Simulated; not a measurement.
{"formula": "Tl3Mg2F7", "space_group": "I4/mmm", "property": "orbital make-up of the electronic states", "method": {"name": "r²SCAN, with Löwdin's projections of the states", "program": "our DFT code", "known_error": "In our tests on 61 crystals, our DFT code and VASP agreed within 0.05 eV on a centre and 1 point on a share nine times in ten, but another choice of orbitals often changes a share by 10 to 60% of itself, and typically moves a centre by 0.1 eV, or by 0.3 for an early metal's d and 0.7 for a metal's p."}, "notes": ["Our DFT code projects the states on free atoms' orbitals, made orthogonal by Löwdin's method, and our own script averages over energy, so counts and shares are approximate.", "A shell's centre is the mean energy of the middle 80% of its filled states, over all its element's atoms, and its marks are the means around their 10% and 90% points. Its count includes its share of the bonds, so a formally empty shell has one too.", "What a shell has below the lowest energy that is counted, as in the 2s bands of N, O and F, is left out, so its count can be short.", "Energies are from the valence-band top, and states are counted down to −12 eV, or −17 for Tl 6s. A shell may have gaps between its marks, so its centre is a mean and needn't be a level. Weight in a distant band can pull a mark far out, and the centre too.", "The shares of the highest filled and the lowest empty state are means over any states that are degenerate with them. Those within 0.3 eV can differ, since a flatter band nearby can outweigh that state.", "The rest of the states lies in shells that aren't named, such as most elements' outer s, or in no orbital, as between the atoms. Most metals' empty p shells aren't projected on, so their neighbours' counts and shares take in part of that weight.", "These states are calculated without spin–orbit coupling, which would split Tl 6p.", "The remaining notes are on the crystal's structure and ground state.", "Without spin–orbit coupling, the gap in r²SCAN of a halide of Tl or Pb is typically about 10% too narrow.", "With spin–orbit coupling a gap in r²SCAN is usually too narrow, so it needn't be nearer the real one than the gap without."], "structure": {"cell": {"a": 4.036, "c": 22.397}, "sites": [["Tl", "2a", 0, 0, 0], ["Tl", "4e", 0, 0, 0.1873], ["Mg", "4e", 0, 0, 0.4084], ["F", "2b", 0, 0, 0.5], ["F", "4e", 0, 0, 0.3204], ["F", "8g", 0, 0.5, 0.0926]], "relaxed_in": "r²SCAN", "starting_structure": "a calculated one, made by putting other elements into a structure from the Materials Project or the Crystallography Open Database and relaxing it with the learned potential PET-OMat"}, "values": {"filled_shells": {"Tl 6s": {"electrons_per_atom": 1.8, "centre_eV": -2.31, "lower_mark_eV": -5.0, "upper_mark_eV": -0.3}, "Tl 6p": {"electrons_per_atom": 0.5, "centre_eV": -3.48, "lower_mark_eV": -4.7, "upper_mark_eV": -1.7}, "F 2p": {"electrons_per_atom": 5.7, "centre_eV": -3.11, "lower_mark_eV": -4.7, "upper_mark_eV": -1.8}}, "shares_within_0.3_eV_of_the_valence_band_top_percent": {"Tl 6s": 59, "F 2p": 39, "Tl 6p": 1, "the rest": 1}, "shares_within_0.3_eV_of_the_conduction_band_bottom_percent": {"Tl 6p": 82, "F 2p": 6, "Tl 6s": 3, "the rest": 9}, "shares_of_the_highest_filled_state_percent": {"Tl 6s": 59, "F 2p": 40, "the rest": 1}, "shares_of_the_lowest_empty_state_percent": {"Tl 6p": 83, "F 2p": 4, "Tl 6s": 3, "the rest": 10}}, "ground_state": {"method": "r²SCAN", "program": "our DFT code", "energy_above_hull_meV_per_atom": 0, "magnetic_order": "none"}, "run_times": {"this_property": ["Our DFT code, r²SCAN single point with density of states (12 atoms, 7×7×7 k-mesh, 14×14×14 k-mesh for the density of states): 10 s on 16 vCPUs (AMD EPYC)."]}}